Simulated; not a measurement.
{"material": "amorphous Si₄₆Al₂₅Ti₂₀B₉ oxide", "family": "silicate glasses and oxynitrides", "design": {"base": "Si", "second": "Ti", "second_percent": 20, "third": "B", "third_percent": 9, "fourth": "Al", "fourth_percent": 25, "nitrogen": 0}, "nominal_atomic_percent": {"Al": 8.83, "B": 3.18, "O": 64.66, "Si": 16.25, "Ti": 7.07}, "method": "One cell of this glass, which learned potentials quenched from the melt and DFT then relaxed. One cell's values scatter about the glass's. Springs kept the hot anions from pairing. So fast a quench leaves more disorder than a real glass has, and the composition may really crystallise or unmix. VASP then calculated the cells in r²SCAN+rVV10 at one k-point, without spin. A cell counts as relaxed if no force is over 0.15 eV/Å. A learned potential proposes how the ions follow a strain or a field, and directions in which it slides are pinned. That can leave one cell's modulus a fifth too high. The moduli are Voigt's averages, an upper bound. Neighbours are counted within 1.32 times the cation's usual distance to its three nearest anions, and their means are over the cations. The mean bond length averages each kind of bond's median. The formation energy is from the elements' crystals and molecules, whose runs had their own cutoff and k-meshes, with no correction. The electrons' responses are plain r²SCAN's. The spectrum is of independent electrons on a finer mesh, with the empty bands raised by HSE06's shift. Tauc's line is fitted where α is 30,000 to 200,000 per cm, and no gap is given where it ends well below the cells' lowest transitions. The index is at 633 nm, from ε∞ in a finite field, with that spectrum's dispersion.", "check_against_measurements": {"summary": "Against measurements on dense films and bulk glasses of oxides and oxynitrides, this method's mean error, and its root-mean-square error in a change, were: density 1% low and 5% (45 cases); Young's modulus 18% low and 21% (29 cases); index 1% high and 3% (34 cases); dielectric constant κ 3% low and 37% (76 cases); Tauc gap 13% low and 23% (31 cases, and 1 with no value). Over amorphous materials of all sorts, they were 1% high and 2% for 50 bond lengths, and 1% high and 13% for 53 coordination numbers. No formation energy or thermal conductivity was compared.", "properties": {"density": {"bar": "met", "least_change_taken_as_resolved": "12%"}, "Young's modulus": {"bar": "missed, with an error in a change of 21% (23% among films), against a bar of 11% and 64% for predicting no change", "least_change_taken_as_resolved": "26%"}, "refractive index": {"bar": "missed, with an error in a change of 4.1% among films, against a bar of 3.5% and 19% for predicting no change", "least_change_taken_as_resolved": "7%"}, "dielectric constant κ": {"bar": "missed, with an error in a change of 37% (45% among films), against a bar of 15% and 90% for predicting no change", "least_change_taken_as_resolved": "57%"}, "Tauc gap": {"bar": "missed, with an error in a change of 23%, against a bar of 9% and 39% for predicting no change", "least_change_taken_as_resolved": "26%"}, "mean bond length": {"bar": "missed, with an error in a change of 2.7% among films, against a bar of 2% and 22% for predicting no change", "least_change_taken_as_resolved": "4%"}, "mean coordination number": {"bar": "missed, with an error in a change of 13% (15% among films), against a bar of 10% and 69% for predicting no change", "least_change_taken_as_resolved": "17%"}}}, "atoms_in_the_cell": {"Al": 9, "B": 3, "O": 64, "Si": 16, "Ti": 7}, "density_g_per_cm3": 2.619, "youngs_modulus_gpa": 68.598, "mean_coordination": 4.229, "mean_bond_length_angstrom": 1.714, "formation_energy_ev_per_atom": -3.002, "static_dielectric_constant": 6.375, "refractive_index": 1.647, "tauc_gap_ev": 4.644, "bulk_modulus_gpa": 41.306, "shear_modulus_gpa": 28.04, "electronic_dielectric_constant": 2.651, "hse06_gap_between_levels_at_gamma_ev": 4.647, "failures": [], "structure_from_the_learned_potential": {"cubic_cell_side_angstrom": 11.059, "positions_angstrom": {"Al": [[2.444, 2.328, 10.334], [8.336, 2.575, 1.612], [10.695, 8.687, 7.831], [6.377, 0.534, 5.349], [4.237, 7.166, 6.193], [9.288, 3.543, 7.442], [0.236, 9.015, 1.482], [5.735, 6.09, 4.206], [9.962, 1.259, 8.568]], "B": [[6.691, 8.624, 10.011], [2.718, 6.039, 3.905], [7.133, 6.84, 5.924]], "O": [[8.505, 0.496, 8.994], [1.656, 8.736, 0.403], [7.876, 7.206, 6.98], [6.969, 7.291, 9.673], [10.347, 7.683, 2.101], [7.458, 6.814, 4.583], [3.389, 10.044, 7.448], [6.434, 8.79, 0.263], [0.136, 4.839, 5.937], [0.279, 0.413, 8.962], [2.547, 2.495, 8.627], [9.811, 9.91, 6.953], [3.66, 9.382, 2.829], [5.825, 6.337, 6.088], [9.578, 5.279, 7.72], [2.605, 6.948, 2.889], [4.613, 0.228, 5.283], [3.49, 8.538, 9.618], [5.532, 4.459, 3.815], [1.193, 9.068, 8.635], [4.944, 0.1, 1.067], [1.833, 5.018, 3.945], [9.738, 8.734, 4.585], [4.014, 7.58, 0.824], [2.881, 0.637, 3.123], [4.74, 8.721, 5.642], [4.519, 2.428, 6.993], [2.017, 0.74, 10.926], [9.594, 7.91, 9.007], [6.692, 9.588, 9.041], [4.086, 2.546, 10.997], [7.615, 3.195, 7.252], [3.763, 6.211, 4.783], [7.0, 2.896, 0.323], [5.935, 5.387, 0.339], [0.093, 7.307, 6.884], [0.588, 2.716, 4.667], [8.239, 9.386, 2.542], [2.113, 6.349, 10.488], [8.286, 0.921, 2.134], [10.266, 2.067, 6.879], [6.297, 10.832, 3.578], [5.88, 3.854, 9.188], [3.002, 7.394, 7.35], [0.937, 9.79, 2.848], [8.188, 4.848, 10.064], [7.753, 3.509, 2.911], [10.637, 5.32, 10.414], [6.024, 1.152, 9.436], [9.793, 3.013, 9.125], [6.527, 2.177, 4.849], [9.637, 3.203, 0.693], [10.664, 10.178, 0.332], [1.097, 5.238, 8.37], [1.857, 1.339, 6.439], [2.524, 3.792, 6.188], [2.402, 9.867, 5.044], [6.653, 0.507, 7.129], [10.892, 0.2, 5.054], [8.343, 10.921, 4.779], [5.335, 7.22, 2.825], [7.784, 6.803, 1.882], [1.572, 3.774, 10.695], [5.426, 2.158, 2.459]], "Si": [[0.064, 5.78, 7.251], [6.342, 3.116, 3.566], [1.165, 5.136, 10.007], [9.733, 10.135, 5.366], [2.877, 2.474, 7.098], [3.873, 7.839, 2.421], [7.871, 10.821, 3.13], [3.81, 10.022, 5.865], [1.33, 4.077, 5.148], [9.639, 4.055, 10.427], [2.768, 7.763, 10.836], [0.392, 1.525, 5.762], [7.021, 0.054, 8.661], [6.677, 4.286, 10.522], [2.746, 8.746, 8.186], [2.304, 10.211, 3.465]], "Ti": [[8.418, 6.708, 8.66], [6.06, 2.541, 7.903], [4.676, 0.477, 2.801], [8.937, 7.831, 3.13], [5.469, 1.644, 0.263], [0.968, 10.511, 10.301], [6.333, 7.063, 1.018]]}}, "structure_relaxed_by_dft": {"cubic_cell_side_angstrom": 10.972, "positions_angstrom": {"Al": [[2.436, 2.279, 10.236], [8.277, 2.529, 1.519], [10.623, 8.644, 7.76], [6.388, 0.467, 5.254], [4.193, 7.043, 6.184], [9.365, 3.611, 7.201], [0.214, 8.891, 1.476], [5.717, 6.006, 4.191], [9.892, 1.317, 8.478]], "B": [[6.641, 8.654, 10.057], [2.579, 6.049, 3.964], [7.073, 6.774, 5.932]], "O": [[8.432, 0.591, 8.959], [1.634, 8.633, 0.411], [7.728, 7.231, 7.015], [6.902, 7.29, 9.794], [10.293, 7.51, 2.077], [7.439, 6.708, 4.6], [3.431, 9.983, 7.414], [6.382, 8.834, 0.394], [10.845, 4.595, 6.098], [0.272, 0.429, 8.899], [2.582, 2.393, 8.533], [9.716, 9.845, 6.887], [3.63, 9.319, 2.83], [5.774, 6.221, 6.065], [9.433, 5.358, 7.784], [2.559, 6.905, 2.898], [4.619, 0.182, 5.212], [3.51, 8.515, 9.587], [5.488, 4.388, 3.771], [1.203, 9.012, 8.568], [4.817, 0.1, 1.005], [1.528, 5.193, 4.115], [9.656, 8.591, 4.558], [4.021, 7.521, 0.861], [2.82, 0.638, 3.147], [4.727, 8.589, 5.614], [4.51, 2.479, 6.813], [2.033, 0.704, 10.879], [9.541, 7.901, 8.97], [6.661, 9.56, 9.034], [4.06, 2.601, 10.896], [7.666, 3.232, 7.085], [3.668, 6.108, 4.792], [6.938, 2.876, 0.264], [5.826, 5.338, 0.304], [0.102, 7.261, 6.779], [0.536, 2.684, 4.581], [8.247, 9.247, 2.469], [2.191, 6.266, 10.419], [8.202, 0.872, 2.022], [10.212, 1.982, 6.773], [6.24, 10.674, 3.466], [5.872, 3.861, 9.007], [2.987, 7.327, 7.353], [0.906, 9.664, 2.842], [8.119, 4.866, 9.998], [7.731, 3.46, 2.842], [10.573, 5.338, 10.372], [5.935, 1.203, 9.297], [9.795, 3.088, 8.942], [6.523, 2.116, 4.78], [9.578, 3.135, 0.59], [10.548, 10.068, 0.341], [1.09, 5.24, 8.322], [1.893, 1.298, 6.3], [2.386, 3.797, 6.182], [2.385, 9.731, 5.043], [6.643, 0.502, 7.037], [10.83, 0.135, 4.942], [8.266, 10.797, 4.686], [5.313, 7.155, 2.865], [7.709, 6.68, 1.868], [1.528, 3.701, 10.585], [5.409, 2.108, 2.4]], "Si": [[10.963, 5.779, 7.281], [6.321, 3.059, 3.503], [1.177, 5.105, 9.958], [9.649, 10.015, 5.291], [2.877, 2.448, 6.997], [3.862, 7.767, 2.458], [7.811, 10.674, 3.017], [3.816, 9.909, 5.824], [1.16, 4.049, 5.175], [9.58, 4.062, 10.285], [2.788, 7.702, 10.78], [0.405, 1.456, 5.663], [6.968, 0.105, 8.593], [6.604, 4.267, 10.388], [2.766, 8.7, 8.156], [2.256, 10.118, 3.473]], "Ti": [[8.316, 6.727, 8.673], [6.09, 2.579, 7.696], [4.608, 0.448, 2.748], [8.885, 7.675, 3.101], [5.406, 1.632, 0.219], [0.939, 10.435, 10.235], [6.286, 7.014, 0.97]]}}, "run_times": ["melt and quench on the learned potential PET-MAD-S 1.6 (with VASP's single points, to correct its pressure), 6 runs (99 to 102 atoms): 6,789 to 8,292 s each on 4 vCPUs (AMD EPYC).", "r²SCAN+rVV10 relaxation in VASP, 6 runs (99 to 102 atoms): 540 to 2,110 s each on 16 vCPUs (AMD EPYC).", "r²SCAN response to a field in VASP, 4 runs (99 to 102 atoms): 1,125 to 2,025 s each on 16 vCPUs (AMD EPYC, Intel Xeon).", "r²SCAN response to a field in VASP (again, by damped steps, as the Born charges had missed their sum rule) (99 atoms): 1,658 s on 16 vCPUs (AMD EPYC).", "r²SCAN+rVV10 force constants in VASP, 4 runs (99 to 102 atoms): 572 to 736 s each on 16 vCPUs (AMD EPYC, Intel Xeon).", "r²SCAN+rVV10 elastic constants in VASP, 5 runs (99 to 102 atoms): 858 to 1,078 s each on 16 vCPUs (AMD EPYC, Intel Xeon).", "HSE06 levels in VASP, 4 runs (99 to 102 atoms): 143 to 171 s each on 16 vCPUs (AMD EPYC, Intel Xeon).", "r²SCAN optical spectrum in VASP, 4 runs (99 to 102 atoms): 467 to 675 s each on 16 vCPUs (AMD EPYC, Intel Xeon).", "r²SCAN+rVV10 elastic constants in VASP, with no result: 1,129 s on 16 vCPUs (AMD EPYC)."]}